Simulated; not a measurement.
{"formula": "In3SbS6", "space_group": "P2_1/m", "property": "Bader charges", "method": {"name": "r²SCAN+rVV10, with Bader's analysis of the density", "program": "our DFT code", "known_error": "In our tests on over 100 crystals, our DFT code's and VASP's mean charges of an element differed by 0.01 e in the median, and by about 0.3 e at most, in perchlorates, where our DFT code's match a calculation with all the electrons."}, "notes": ["Sites are numbered by element in the order of the structure's list, and are given only where an element's atoms differ by 0.05 e or more.", "A Bader charge is not an oxidation state: in a salt it's usually smaller, and in an alloy it also counts how the atoms share the space.", "Our own script averages the atoms' charges, and gives any maximum of the density on a bond between two like atoms of a non-metal or metalloid to those atoms.", "The values leave out spin–orbit coupling.", "The remaining notes are on the crystal's structure and ground state.", "The gap in r²SCAN+rVV10 is typically 20 to 30% too narrow, by our tests."], "structure": {"cell": {"a": 10.661, "b": 3.86, "c": 12.473, "beta": 116.46}, "sites": [["In", "2e", 0.0291, 0.25, 0.1329], ["In", "2e", 0.221, 0.25, 0.7122], ["In", "2e", 0.6214, 0.25, 0.4693], ["Sb", "2e", 0.4109, 0.25, 0.0914], ["S", "2e", 0.014, 0.25, 0.7531], ["S", "2e", 0.3506, 0.25, 0.3914], ["S", "2e", 0.4747, 0.25, 0.7447], ["S", "2e", 0.6462, 0.25, 0.0893], ["S", "2e", 0.8346, 0.25, 0.4343], ["S", "2e", 0.8372, 0.25, 0.9185]], "relaxed_in": "r²SCAN+rVV10", "starting_structure": "a calculated one from the Alexandria database"}, "values": {"mean_charges_e": {"In": 1.4, "Sb": 1.33, "S": -0.92}, "charges_of_unlike_sites_e": {"S1": -0.91, "S2": -0.92, "S3": -0.93, "S4": -0.94, "S5": -0.87, "S6": -0.96}, "mean_basin_volumes_Å3": {"In": 16.2, "Sb": 20.2, "S": 26.8}}, "ground_state": {"method": "r²SCAN+rVV10", "program": "our DFT code", "energy_above_hull_meV_per_atom": 32, "magnetic_order": "none"}, "run_times": {"this_property": ["Our DFT code, r²SCAN+rVV10 single point with Bader charges (20 atoms, 84 k-points): 15 s on 16 vCPUs (AMD EPYC)."]}}